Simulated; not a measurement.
{"formula": "GeWF6", "space_group": "R-3", "property": "lattice thermal conductivity", "of": {"temperature_K": 300}, "method": {"name": "harmonic phonons by finite displacements in r²SCAN+U", "program": "Our DFT code for the forces and phonopy 4.13 for the interpolation, with our own scripts for the force constants and sums", "known_error": "In our tests of r²SCAN, 11 of 136 crystals with a measured structure had an imaginary mode, and in 7 crystals whose lowest mode was at 20i to 73i cm⁻¹, VASP's lay within 9 cm⁻¹ of it."}, "notes": ["Wavevectors q are in the reciprocal axes of the conventional cell.", "The values leave out spin–orbit coupling.", "The remaining notes are on the crystal's structure and ground state.", "The gap in r²SCAN+U may be too narrow, but a U on Mo or W can also open a gap in a crystal that is really a metal.", "The magnetic orders were compared without spin–orbit coupling, which is strong on W, and can change which is lowest.", "r²SCAN+U can choose the wrong magnetic order, or give one to a crystal that really has none."], "caution": "The crystal's structure or ground state is in some doubt; see the notes after the results.", "values": {"conductivity_W_per_m_K": null}, "structure": {"cell": {"a": 5.228, "c": 15.26}, "sites": [["Ge", "3a", 0, 0, 0], ["W", "3b", 0, 0, 0.5], ["F", "18f", 0.0262, 0.37, 0.2451]], "relaxed_in": "r²SCAN+U (U = 3 eV on W)", "starting_structure": "a calculated one from the Alexandria database"}, "ground_state": {"method": "r²SCAN+U", "program": "our DFT code", "energy_above_hull_meV_per_atom": 64, "magnetic_order": "antiferromagnetic", "kind_of_order_is_decided_in_this_method": false}, "notes_on_the_results": {"notes": ["No conductivity was calculated, since the Boltzmann equation needs every phonon to be real.", "There are imaginary modes at 4 of the 4 wavevectors that were calculated. The lowest calculated mode is 302i cm⁻¹ at q = (1/2, 0, 1/2). It has 80% of its kinetic energy on F and 20% on Ge. F moves furthest. So the crystal, as calculated, would distort at 0 K.", "The remaining notes are on the crystal's structure and ground state.", "The magnetic order is undecided, since the lowest states are too close to rank with confidence.", "The gap depends on the order: in r²SCAN+U and on the same k-points, another state, with a net moment of 2.0 μB per formula unit, has a gap that is 0.28 eV narrower."]}, "run_times": {"this_property": ["Our DFT code, r²SCAN+U single point, 43 runs (spin-polarised): from 12 s (16 atoms, 100 k-points) to 89 s (32 atoms, 50 k-points) on 16 vCPUs (AMD EPYC), summing to 40 min.", "Our DFT code, PBEsol+U single point, 4 runs (16 atoms, spin-polarised): from 5 s (25 k-points, light settings) to 8 s (49 k-points) on 4 vCPUs (AMD EPYC), summing to 24 s.", "Our DFT code, PBEsol+U search for the lowest filling of the orbitals, 2 runs (16 atoms, 16 k-points, spin-polarised, light settings): 4 to 31 s each on 4 vCPUs (AMD EPYC).", "Our DFT code, PBEsol+U relaxation, 2 runs (16 atoms, spin-polarised): 10 s (196 k-points, 2 steps) and 12 s (49 k-points, 9 steps) on 16 vCPUs (AMD EPYC).", "Our DFT code, PBEsol+U single point with band energies, 2 runs (16 atoms, 196 k-points, spin-polarised): 9 s (bands at 14 k-points) and 11 s (bands at 48 k-points) on 16 vCPUs (AMD EPYC).", "Our DFT code, PBEsol+U DFPT permittivity and Born charges with their ground state (16 atoms, 49 k-points, further k-points of its own for the field's response, spin-polarised): 32 s on 16 vCPUs (AMD EPYC).", "phonopy, phonon spectrum and thermal properties from given force constants (8 atoms): 4 s on 4 vCPUs (AMD EPYC).", "phonopy, phonon density of states from given force constants (8 atoms): 3 s on 4 vCPUs (AMD EPYC).", "Together these used 11 vCPU-hours."]}}